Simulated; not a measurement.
{"material": "P4/mmm NbIr(110) on Pm-3m RuAl(110)", "family": "joints between two conductors", "design": {"substrate": "RuAl", "film": "NbIr", "fit": 1}, "method": "One abrupt interface between two stoichiometric slabs in vacuum, at 0 K, with the film strained to the substrate. Indices are on the axes of each space group's standard setting. Each crystal was relaxed beforehand in r²SCAN+rVV10 in VASP. The learned potential PET-MAD ranked its faces and endings, and with D3 chose the arrangement, and but for magnetic metals and some other magnets set the film's thinning and inner displacements and each slab's far face, which DFT holds as they are. r²SCAN+rVV10 in our DFT code (PAW, 480 eV, dipole correction) relaxed up to 6 Å on each side of the interface, and the same atoms of each slab alone, for up to three pairs of endings. The values are those of the pair with the highest work of separation less the cost of its two cuts, which is the potential's less what the bare slabs gain in DFT.", "check_against_measurements": {"summary": "The works were compared with published values for 30 pairs. The 6 pairs of solid elements, whose values rest on estimated surface energies, were 0.27 J/m² off (root mean square), but the 24 of a metal on a carbide, nitride or boride, mostly measured as liquid drops and then raised by 28% (the median by which the solid metals' calculated surface energies exceed their liquids' measured surface tensions), were 1.3 J/m² too high on average, and their differences hardly beat predicting none (1.15 against 1.26 J/m²). The work functions of 41 faces, nearly all of elements, were 0.31 eV off, and 0.11 eV too low on average. Works between other compounds, and the distance, are unchecked. About a fifth of the library was added after this comparison: most of its magnets, ordered alloys and semimetals, every crystal of over 24 atoms, and those with Pr, Nd or a noble gas.", "properties": {"work of separation": {"bar": "missed, with an error in a change of 1.18 J/m², against a bar of 0.45 and 1.44 for predicting no change", "least_change_taken_as_resolved": "1.45 J/m²"}, "contact potential": {"bar": "missed, with an error in a change of 0.41 eV, against a bar of 0.30 and 0.82 for predicting no change", "least_change_taken_as_resolved": "0.45 eV"}}}, "warnings": ["Nothing tests how far the two crystals would react in time, or whether this interface could be grown. Other faces, endings or oxygen contents can give very different values."], "substrate": {"formula": "RuAl", "space_group": "Pm-3m", "lattice_lengths_A": [2.979, 2.979, 2.979], "face": "(110)", "cells_in_the_ending": 1, "outer_planes_before_relaxing": "RuAl, RuAl at 2.1 Å", "on_the_relaxed_bare_face": "each element's outermost atom lies at a depth of 0.0 Å for Ru and 0.0 Å for Al", "bare_work_function_eV": 4.83}, "film": {"formula": "NbIr", "space_group": "P4/mmm", "lattice_lengths_A": [2.853, 2.853, 3.857], "face": "(110)", "cells_in_the_ending": 1, "outer_planes_before_relaxing": "NbIr, NbIr at 2.0 Å", "on_the_relaxed_bare_face": "each element's outermost atom lies at a depth of 0.0 Å for Nb and 0.1 Å for Ir", "note": "The lattice lengths are the unstrained crystal's, and the bare levels the strained film's.", "bare_work_function_eV": 4.67}, "fit": "3 cells of NbIr(110) on 4 of RuAl(110), with [1-10] along [1-10], in 50.2 Å² and 84 atoms; the film is strained by +4.4% and +3.0% in the plane and −5.2% along its normal", "values": {"work_of_separation_J_per_m2": 5.38, "shortest_distance_across_A": 2.38, "contact_potential_eV": -0.16}, "standard_errors": {}, "definitions": {"work_of_separation_J_per_m2": "The energy to part the interface into two relaxed slabs, with the film still strained.", "shortest_distance_across_A": "The shortest distance between an atom of the substrate and one of the film.", "contact_potential_eV": "The film's work function less the substrate's, on the bare faces that join."}, "search": ["the learned potential PET-MAD, with D3's dispersion, relaxed 32 placings, and has a work of separation of 5.66 J/m² for this one", "RuAl ends, before relaxing and in one cell of its face, in RuAl, RuAl at 2.1 Å", "NbIr ends, before relaxing and in one cell of its face, in NbIr, NbIr at 2.0 Å", "NbIr's (110) is (100) on the fcc-like axes that are often used for it"], "other_endings": [], "bonding": "shortest distance across 2.38 Å (Nb–Ru, the film's atom first); contacts within 1.17 times their covalent radii and 0.7 Å of both atoms' shortest: Nb–Ru 12.0 per nm² at 2.38–2.91 Å, Ir–Al 10.0 per nm² at 2.40–2.78 Å, Nb–Al 12.0 per nm² at 2.97–3.06 Å, Ir–Ru 8.0 per nm² at 2.97 Å", "structure": {"cell_A": [[0.0, 4.212, 0.0], [-11.915, 0.0, 0.0], [0.0, 0.0, 35.84]], "symbols": "Ru Al Ru Al Ru Al Ru Al Ru Al Ru Al Ru Al Ru Al Ru Al Ru Al Ru Al Ru Al Ru Al Ru Al Ru Al Ru Al Ru Al Ru Al Ru Al Ru Al Ru Al Ru Al Ru Al Ru Al Nb Ir Nb Ir Nb Ir Nb Ir Nb Ir Nb Ir Nb Ir Nb Ir Nb Ir Nb Ir Nb Ir Nb Ir Nb Ir Nb Ir Nb Ir Nb Ir Nb Ir Nb Ir", "substrate_atoms": 48, "positions_from_the_learned_potential_A": [[-8.93, 2.1, 6.81], [-7.44, 4.21, 6.84], [-8.93, 4.21, 8.91], [-7.44, 2.1, 8.88], [-8.93, 2.1, 10.98], [-7.45, 4.21, 11.0], [-8.91, 0.0, 13.06], [-7.41, 2.11, 13.08], [-8.9, 2.11, 15.14], [-7.42, 0.0, 15.2], [-9.06, 0.0, 17.25], [-7.51, 2.11, 17.27], [-5.95, 2.1, 6.81], [-4.46, 4.21, 6.84], [-5.96, 4.21, 8.91], [-4.47, 2.1, 8.88], [-5.96, 2.1, 10.98], [-4.47, 4.21, 11.0], [-5.94, 0.0, 13.11], [-4.47, 2.11, 13.12], [-5.94, 2.11, 15.25], [-4.47, 0.0, 15.28], [-6.02, 0.0, 17.46], [-4.47, 2.11, 17.36], [-2.98, 2.1, 6.81], [-1.49, 4.21, 6.84], [-2.98, 4.21, 8.91], [-1.49, 2.1, 8.88], [-2.98, 2.1, 10.98], [-1.49, 4.21, 11.0], [-3.0, 0.0, 13.11], [-1.53, 2.11, 13.08], [-2.99, 2.11, 15.25], [-1.51, 0.0, 15.2], [-2.92, 0.0, 17.46], [-1.43, 2.11, 17.27], [-11.91, 2.1, 6.81], [-10.42, 4.21, 6.84], [-11.91, 4.21, 8.91], [-10.42, 2.1, 8.88], [-11.91, 2.1, 10.98], [-10.42, 4.21, 11.0], [-0.02, 0.0, 13.06], [-10.42, 2.11, 13.06], [-0.04, 2.11, 15.14], [-10.42, 0.0, 15.04], [-11.79, 0.0, 17.25], [-10.43, 2.11, 17.03], [-4.47, 2.11, 29.03], [-6.45, 0.0, 29.0], [-4.47, 0.0, 27.15], [-6.46, 2.11, 27.23], [-4.47, 2.11, 25.26], [-6.46, 0.0, 25.24], [-4.47, 0.0, 23.43], [-6.52, 2.11, 23.35], [-4.47, 2.11, 21.63], [-6.42, 0.0, 21.44], [-4.47, 0.0, 19.49], [-6.27, 2.11, 19.51], [-8.44, 2.11, 29.03], [-10.43, 0.0, 29.0], [-8.44, 0.0, 27.15], [-10.43, 2.11, 27.23], [-8.44, 2.11, 25.26], [-10.43, 0.0, 25.24], [-8.49, 0.0, 23.27], [-10.43, 2.11, 23.29], [-8.46, 2.11, 21.36], [-10.43, 0.0, 21.24], [-8.14, 0.01, 19.41], [-10.43, 2.11, 19.46], [-0.49, 2.11, 29.03], [-2.48, 0.0, 29.0], [-0.49, 0.0, 27.15], [-2.48, 2.11, 27.23], [-0.5, 2.11, 25.26], [-2.48, 0.0, 25.24], [-0.44, 0.0, 23.27], [-2.42, 2.11, 23.34], [-0.49, 2.11, 21.35], [-2.52, 0.0, 21.43], [-0.8, 0.0, 19.41], [-2.67, 2.11, 19.51]], "relaxed_positions_A": [[-8.93, 2.1, 6.81], [-7.44, 4.21, 6.84], [-8.93, 4.21, 8.91], [-7.44, 2.1, 8.88], [-8.93, 2.1, 10.98], [-7.45, 4.21, 11.0], [-8.91, -0.0, 13.06], [-7.4, 2.11, 13.1], [-8.89, 2.11, 15.16], [-7.42, 0.0, 15.19], [-9.07, 0.0, 17.25], [-7.52, 2.11, 17.31], [-5.95, 2.1, 6.81], [-4.46, 4.21, 6.84], [-5.96, 4.21, 8.91], [-4.47, 2.1, 8.88], [-5.96, 2.1, 10.98], [-4.47, 4.21, 11.0], [-5.94, -0.0, 13.11], [-4.47, 2.11, 13.14], [-5.95, 2.11, 15.28], [-4.47, 0.0, 15.27], [-6.02, 0.0, 17.44], [-4.47, 2.11, 17.39], [-2.98, 2.1, 6.81], [-1.49, 4.21, 6.84], [-2.98, 4.21, 8.91], [-1.49, 2.1, 8.88], [-2.98, 2.1, 10.98], [-1.49, 4.21, 11.0], [-3.0, -0.0, 13.11], [-1.53, 2.11, 13.1], [-2.99, 2.11, 15.28], [-1.51, 0.0, 15.19], [-2.91, 0.0, 17.44], [-1.42, 2.11, 17.31], [-11.91, 2.1, 6.81], [-10.42, 4.21, 6.84], [-11.91, 4.21, 8.91], [-10.42, 2.1, 8.88], [-11.91, 2.1, 10.98], [-10.42, 4.21, 11.0], [-0.02, -0.0, 13.06], [-10.42, 2.11, 13.08], [-0.04, 2.11, 15.16], [-10.42, 0.0, 15.04], [-11.78, 0.0, 17.25], [-10.42, 2.11, 17.05], [-4.47, 2.11, 29.02], [-6.45, 0.0, 28.99], [-4.47, 0.0, 27.14], [-6.46, 2.11, 27.21], [-4.47, 2.11, 25.25], [-6.46, 0.0, 25.23], [-4.47, 0.0, 23.43], [-6.52, 2.11, 23.34], [-4.47, 2.11, 21.65], [-6.38, 0.0, 21.45], [-4.47, 0.0, 19.48], [-6.26, 2.11, 19.52], [-8.44, 2.11, 29.02], [-10.43, 0.0, 28.99], [-8.44, 0.0, 27.14], [-10.43, 2.11, 27.21], [-8.44, 2.11, 25.25], [-10.43, 0.0, 25.23], [-8.51, 0.0, 23.23], [-10.43, 2.11, 23.27], [-8.43, 2.11, 21.35], [-10.43, 0.0, 21.21], [-8.14, 0.0, 19.44], [-10.43, 2.11, 19.45], [-0.49, 2.11, 29.02], [-2.48, 0.0, 28.99], [-0.49, 0.0, 27.14], [-2.48, 2.11, 27.21], [-0.5, 2.11, 25.25], [-2.48, 0.0, 25.23], [-0.43, 0.0, 23.23], [-2.42, 2.11, 23.34], [-0.51, 2.11, 21.35], [-2.55, 0.0, 21.44], [-0.8, 0.0, 19.44], [-2.68, 2.11, 19.52]], "largest_force_eV_per_A": 0.018}, "run_times": ["structure search with the learned potential PET-MAD and D3 (84 atoms): 130 s on 16 vCPUs (AMD EPYC).", "r²SCAN+rVV10 relaxation of a slab in our DFT code, 3 runs (36 to 84 atoms): 29 to 267 s each on 16 vCPUs (AMD EPYC, Intel Xeon).", "r²SCAN+rVV10 single point of a slab in our DFT code, 3 runs (36 to 84 atoms): 27 to 226 s each on 16 vCPUs (AMD EPYC, Intel Xeon)."]}